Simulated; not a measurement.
{"formula": "LaCdB5O10", "space_group": "P2_1/c", "property": "orbital make-up of the electronic states", "method": {"name": "r²SCAN, with Löwdin's projections of the states", "program": "our DFT code", "known_error": "In our tests on 61 crystals, our DFT code and VASP agreed within 0.05 eV on a centre and 1 point on a share nine times in ten, but another choice of orbitals often changes a share by 10 to 60% of itself, and typically moves a centre by 0.1 eV, or by 0.3 for an early metal's d and 0.7 for a metal's p."}, "notes": ["Our DFT code projects the states on free atoms' orbitals, made orthogonal by Löwdin's method, and our own script averages over energy, so counts and shares are approximate.", "A shell's centre is the mean energy of the middle 80% of its filled states, over all its element's atoms, and its marks are the means around their 10% and 90% points. Its count includes its share of the bonds, so a formally empty shell has one too.", "What a shell has below the lowest energy that is counted, as in the 2s bands of N, O and F, is left out, so its count can be short.", "In our tests against measurement (in arXiv:1505.05245 and arXiv:2007.11150), r²SCAN put the d states of Zn and Cd 1.6 to 3.2 eV too high.", "Energies are from the valence-band top, and states are counted down to −12 eV, or −17 for Cd 4d. A shell may have gaps between its marks, so its centre is a mean and needn't be a level. Weight in a distant band can pull a mark far out, and the centre too.", "The shares of the highest filled and the lowest empty state are means over any states that are degenerate with them. Those within 0.3 eV can differ, since a flatter band nearby can outweigh that state.", "The rest of the states lies in shells that aren't named, such as most elements' outer s, or in no orbital, as between the atoms. At the lowest empty state it is so large that the named shells are a poor description. Most metals' empty p shells aren't projected on, so their neighbours' counts and shares take in part of that weight.", "The d shell of La is wide enough to take in part of the neighbours' states, so its weight in the filled states can be too high.", "The f shell of La is empty in the free atom, so its count is mixed in from other states, and its weight in the filled states depends much on the projection.", "r²SCAN puts the empty f levels of La too low, so their share of the lowest empty states can be too high.", "The remaining notes are on the crystal's structure and ground state.", "The gap in r²SCAN is typically 20 to 30% too narrow, by our tests."], "values": {"filled_shells": {"La 5d": {"electrons_per_atom": 1.1, "centre_eV": -2.86, "lower_mark_eV": -5.9, "upper_mark_eV": -1.0}, "La 4f": {"electrons_per_atom": 0.2, "centre_eV": -1.92, "lower_mark_eV": -5.1, "upper_mark_eV": -0.5}, "Cd 4d": {"electrons_per_atom": 9.9, "centre_eV": -5.95, "lower_mark_eV": -6.8, "upper_mark_eV": -3.8}, "B 2p": {"electrons_per_atom": 1.1, "centre_eV": -5.19, "lower_mark_eV": -7.5, "upper_mark_eV": -2.4}, "O 2p": {"electrons_per_atom": 4.9, "centre_eV": -2.99, "lower_mark_eV": -7.2, "upper_mark_eV": -0.5}}, "shares_within_0.3_eV_of_the_valence_band_top_percent": {"O 2p": 94, "Cd 4d": 3, "La 5d": 1, "B 2p": 1, "the rest": 2}, "shares_within_0.3_eV_of_the_conduction_band_bottom_percent": {"La 4f": 94, "La 5d": 2, "O 2p": 1, "B 2p": 1, "the rest": 2}, "shares_of_the_highest_filled_state_percent": {"O 2p": 95, "Cd 4d": 2, "La 5d": 1, "B 2p": 1, "the rest": 2}, "shares_of_the_lowest_empty_state_percent": {"La 4f": 17, "O 2p": 8, "B 2p": 3, "La 5d": 3, "the rest": 70}}, "structure": {"cell": {"a": 8.786, "b": 7.904, "c": 12.904, "beta": 131.67}, "sites": [["La", "4e", 0.0435, 0.1772, 0.234], ["Cd", "4e", 0.485, 0.5903, 0.876], ["B", "4e", 0.0847, 0.6729, 0.6012], ["B", "4e", 0.1478, 0.6032, 0.9996], ["B", "4e", 0.2745, 0.0304, 0.0567], ["B", "4e", 0.3405, 0.5795, 0.257], ["B", "4e", 0.4755, 0.1747, 0.908], ["O", "4e", 0.0242, 0.7301, 0.9823], ["O", "4e", 0.0949, 0.1098, 0.9228], ["O", "4e", 0.1259, 0.5533, 0.8902], ["O", "4e", 0.1989, 0.7149, 0.2272], ["O", "4e", 0.2213, 0.5297, 0.6383], ["O", "4e", 0.2954, 0.535, 0.1282], ["O", "4e", 0.313, 0.0744, 0.8067], ["O", "4e", 0.3279, 0.6205, 0.5148], ["O", "4e", 0.4233, 0.1693, 0.4226], ["O", "4e", 0.4501, 0.1416, 0.1408]], "relaxed_in": "r²SCAN", "starting_structure": "a measured one from the Crystallography Open Database"}, "ground_state": {"method": "r²SCAN", "program": "our DFT code", "energy_above_hull_meV_per_atom": 0, "magnetic_order": "none"}, "run_times": {"this_property": ["Our DFT code, r²SCAN single point with density of states (68 atoms, 36 k-points, 294-point k-mesh for the density of states): 3.3 min on 16 vCPUs (AMD EPYC)."]}}